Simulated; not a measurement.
{"formula": "Ce15B8N25", "space_group": "R-3c", "property": "a calculation that gave no result", "of": "relaxed structure and ground state", "method": {"name": "PBEsol", "program": "VASP 6.6.1", "in_general": "The crystal is relaxed with density functional theory in VASP, a plane-wave PAW code, using PBEsol, a GGA functional, with spin. DFT starts from a learned potential's guess (PET-MAD or PET-OMat) where that lies near the starting structure, and from the starting structure too where the guess goes far. A few collinear magnetic orders are tried wherever a moment survives, and the relaxation keeps the starting symmetry unless such an order lowers it. All this is at 0 K, for perfectly ordered crystals, without zero-point energy, spin–orbit coupling, a Hubbard U or long-range dispersion forces. VASP gives the energies, forces and stresses, and our own optimiser moves the atoms and the cell, with the stress corrected for the finite cutoff."}, "notes": ["Its times may leave out other runs that it had begun."], "structure": {"relaxed_in": null, "starting_structure": "a measured one from the Crystallography Open Database", "before_relaxation": {"space_group": "R-3c", "cell": {"a": 14.5, "c": 21.155}, "sites": [["Ce", "18e", 0.1494, 0, 0.25], ["Ce", "36f", 0.0018, 0.2597, 0.8373], ["Ce", "36f", 0.0161, 0.158, 0.0719], ["B", "12c", 0, 0, 0.165], ["B", "36f", 0.029, 0.469, 0.626], ["N", "6b", 0, 0, 0], ["N", "36f", 0.003, 0.207, 0.957], ["N", "36f", 0.0077, 0.4833, 0.4203], ["N", "36f", 0.0147, 0.1063, 0.8333], ["N", "36f", 0.044, 0.453, 0.821]]}}, "notes_on_the_results": {"notes": ["It was stopped before it finished."]}, "run_times": {"this_calculation": ["The learned potential PET-MAD, first guess at the structure, which DFT may not use (96 atoms): 20 s on 4 vCPUs (AMD EPYC).", "VASP, PBEsol single point, 3 runs (96 atoms, light settings): from 3.2 h (4 k-points, spin-polarised) to 7.1 h (3×3×3 k-mesh, spin-polarised) on 32 vCPUs, summing to 13 h.", "The learned potential PET-OMat, finite-difference Hessian to precondition DFT's relaxation, 2 runs (96 atoms): 16 to 21 s each on 4 vCPUs.", "VASP, PBEsol relaxation (96 atoms, 3×3×3 k-mesh, spin-polarised, 7 steps): 7.9 h on 32 vCPUs (Intel Xeon).", "VASP, PBEsol relaxation, unfinished (96 atoms, 3×3×3 k-mesh, spin-polarised): 5.0 h on 32 vCPUs (Intel Xeon).", "VASP, PBEsol single point, unfinished (96 atoms, 50 k-points): 10 h on 32 vCPUs (AMD EPYC).", "Together these used 1166 vCPU-hours."]}}